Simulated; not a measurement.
{"fragment": "PtF6", "formula": "PtF6", "covered_by": "Si*, 25 in the cell, or 15.8 a nm²", "face": "PtSi(011)", "about": "Part of a network of reactions for the thermal atomic layer deposition of PtSi on itself. The slab was cut from the crystal at rev-vdW-DF2's lattice (a = 5.657, b = 3.626, c = 5.967 Å), and is 8.2 Å thick, with its lowest 50% of atoms held and Si outermost. In rev-vdW-DF2 it had the lowest surface energy of 37 endings of 9 low-index faces that aren't polar, each in its smallest cell, at chemical potentials midway between those of the film's equilibria with its two neighbouring solids. In rev-vdW-DF2's tests of this slab with Cl, CO and an adatom, a finer k-mesh than the energies' moved an energy of adsorption by up to 0.02 eV (1.4%), and more held layers by 0.11 eV (9.7%), where the percentages are of those energies' mean size.", "method": "Plane-wave PAW DFT in our DFT code. rev-vdW-DF2 made the structures and vibrations, from starts that learned potentials proposed, and r²SCAN+rVV10, optB88-vdW and RPBE are single points on those structures. optB88-vdW is close kin to rev-vdW-DF2, so their agreement shows little. RPBE has no dispersion, so it binds large fragments too weakly, to the slab and to each other. A star marks what is adsorbed. Energies are electronic, with no zero-point energy unless they say so. PET-MAD ran with D3 dispersion. The slab is Pt48Si48, with its lowest 48 atoms held, in a cell of 1.58 nm² by 27.5 Å, with a dipole correction. Its k-mesh is 2×2 shifted for structures and 2×2 shifted for energies, which are extrapolated from a Gaussian smearing of 0.2 eV. Each energy had a search for lower electronic states. rev-vdW-DF2's also tested for a magnet, and the other methods have spin only where it found one. In a bond or a structure the slab's atoms are marked (s) and the layer's (l), and z is from the slab's highest atom under the layer alone. Atoms count as bonded within 1.22 times the sum of their covalent radii plus 0.1 Å, and hollows of different stacking aren't told apart. The layer serves as the surface. Its atoms stay near their places in the lowest arrangement found in which all touch the slab, and none of the slab's moves by over about 1.8 Å. Each energy is taken against that layer alone. Whatever the equation names is added to the whole layer. Whether such a layer would form, or last at a process's temperature, isn't tested here.", "the_layer_alone_in_rev-vdW-DF2": {"copies_by_their_bonds": {"Si to 1 Pt and 1 Si": 13, "Si to 1 Si": 7, "Si to 1 Pt and 2 Si": 2, "Si to 2 Pt and 1 Si": 2, "no bond to the slab": 1}, "contacts_of_bonding_length_between_copies": {"Si–Si": 39}, "it_rebuilds_the_face": "It moves atoms of the slab by up to about 0.8 Å."}, "known_errors": ["Against 9 binding energies of H, O and small molecules on Ru, Rh and Ir, derived from measurements, the mean absolute error was 0.33 eV (29% of the mean size) in rev-vdW-DF2, 0.49 (43%) in r²SCAN+rVV10, 0.33 (29%) in optB88-vdW and 0.29 (25%) in RPBE. In rev-vdW-DF2, all of them were too strong. RPBE's error is mostly that of NH₃ and two alkanes, which it binds too weakly or not at all. In rev-vdW-DF2, 7 differences between them of over 0.2 eV (0.61 on average) were 25% off, and 100% had the right sign. So rev-vdW-DF2 missed our pass mark (0.2 eV and 25%, with differences under 50% off and 85% right in sign). Trends between faces are barely tested. No measured case had a halogen, a precursor or a large ligand, or was on Mo or a compound.", "In all 26 whole reactions that were checked against tabulated enthalpies (of metal halides, carbonyls and RuO₄), all four methods put the way from the gaseous precursor to the film too far uphill, by a mean 1.6 to 1.9 eV a molecule (47% to 57% of the mean size). Their spread doesn't show this error, and how it's shared among the steps is unknown.", "That check is of clean faces. Among spectators only two values were checked, water's binding among O on Ru and CO's barrier to burning among O on Rh (with 0.44 of a layer, against the measured 0.5), and the mean absolute error was 0.18 eV (20% of the mean size) in rev-vdW-DF2, 0.33 (37%) in r²SCAN+rVV10, 0.18 (21%) in optB88-vdW and 0.27 (30%) in RPBE. These are too few for a pass.", "A lower arrangement may exist. A fragment that is no step's reactant has seldom had such a start.", "Of 161 random states and tops on covered faces, a search twice as long from another seed found one lower by over 0.1 eV for 29 (18%), by 1.12 eV at most, and only a higher one for 25. It found one for 1 of the 2 that had none.", "In 14 random cases with no spin in the narrower cells, VASP's r²SCAN+rVV10 gave the saddles' heights over their two ends within 0.008 eV of this program's on average (1.0% of their mean size), and 0.04 eV at worst."], "search": "The learned potential PET-MAD relaxed 112 starts, and then 96 changes to the lowest. The starts brought the free molecule down onto the layer, so a lower form may lie behind a barrier. Another learned potential relaxed the lowest again, with more starts. DFT relaxed 5 of the proposed structures.", "outcome": "No minimum was found in which it and the layer both stay whole. In rev-vdW-DF2 the lowest of the starts that broke gave Pt* + 6 F*.", "run_times": ["a search for a fragment's layers with the learned potential PET-MAD (124 atoms): 2,722 s on 16 vCPUs (AMD EPYC).", "anneals by molecular dynamics, and relaxations with a learned potential, and not DFT (121 atoms): 119 s on one shared H100.", "relaxations with a learned potential, and not DFT, 2 runs (121 to 128 atoms): 1 to 16 s each on one shared H100.", "rev-vdW-DF2 relaxation of a slab in our DFT code, 9 runs (121 to 128 atoms): 138 to 2,900 s each on 16 vCPUs (AMD EPYC, Intel Xeon).", "rev-vdW-DF2 single point on a slab in our DFT code, with a search for lower electronic states, 3 runs (121 atoms): 43 to 455 s each on 16 vCPUs (AMD EPYC, Intel Xeon).", "a search for a fragment's poses with the learned potential PET-MAD (128 atoms): 1,688 s on 16 vCPUs (Intel Xeon).", "r²SCAN+rVV10 single point on a slab in our DFT code, with a search for lower electronic states (121 atoms): 398 s on 16 vCPUs (Intel Xeon).", "optB88-vdW single point on a slab in our DFT code, with a search for lower electronic states (121 atoms): 41 s on 16 vCPUs (AMD EPYC).", "RPBE single point on a slab in our DFT code, with a search for lower electronic states (121 atoms): 62 s on 16 vCPUs (Intel Xeon)."]}